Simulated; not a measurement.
{"formula": "UB4O8", "space_group": "C2/c", "property": "orbital make-up of the electronic states", "method": {"name": "r²SCAN+U (U = 1 eV on uranium), with Löwdin's projections of the states", "program": "dft", "known_error": "We haven't tested it with a U on an f shell, and without a U another choice of orbitals often changes a share by 10 to 60% of itself, and typically moves a centre by 0.1 eV, or by 0.3 for an early metal's d and 0.7 for a metal's p."}, "notes": ["The DFT code projects the states on free atoms' orbitals, made orthogonal by Löwdin's method, and our own script averages over energy, so counts and shares are approximate.", "A shell's centre is the mean energy of the middle 80% of its filled states, over all its element's atoms, and its marks are the means around their 10% and 90% points. Its count includes its share of the bonds, so a formally empty shell has one too.", "What a shell has below the lowest energy that is counted, as in the 2s bands of N, O and F, is left out, so its count can be short.", "Energies are from the valence-band top, and states are counted down to −12 eV. A shell may have gaps between its marks, so its centre is a mean and needn't be a level. Weight in a distant band can pull a mark far out, and the centre too.", "The U lowers the filled states of the shell that it acts on and raises the empty ones, so these figures depend on its size.", "In reality the 5f states of U are much changed by spin–orbit coupling and by correlation, which are left out, so their figures are only a rough guide.", "The shares of the highest filled and the lowest empty state are means over any states that are degenerate with them. Those within 0.3 eV can differ, since a flatter band nearby can outweigh that state.", "The rest of the states lies in shells that aren't named, such as most elements' outer s, or in no orbital, as between the atoms. Most metals' empty p shells aren't projected on, so their neighbours' counts and shares take in part of that weight.", "The d shell of U is wide enough to take in part of the neighbours' states, so its weight in the filled states can be too high.", "The remaining notes are on the crystal's structure and ground state.", "The ground state's moments on uranium are the spins alone, without the orbital moments that spin–orbit coupling brings. The real moments on uranium, and their order, may be quite different, or they may vanish.", "In our tests on UO₂, CeO₂ and CeF₃, the gap in r²SCAN+U was about 1 to 3 eV too narrow (against the measured gaps in Chen and Kaltsoyannis, J. Phys. Chem. C 126, 11426, 2022; Lukens et al., Chemical Science, 2023; and Itoh et al., Journal of Luminescence, 2009).", "r²SCAN+U can choose the wrong magnetic order, or give one to a crystal that really has none."], "caution": "The crystal's structure or ground state is in some doubt; see the notes after the results.", "structure": {"cell": {"a": 15.898, "b": 4.222, "c": 7.264, "beta": 114.11}, "sites": [["U", "4e", 0, 0.1632, 0.25], ["B", "8f", 0.1402, 0.3129, 0.9959], ["B", "8f", 0.1951, 0.1963, 0.7047], ["O", "8f", 0.0519, 0.231, 0.9967], ["O", "8f", 0.132, 0.1953, 0.8015], ["O", "8f", 0.1547, 0.3493, 0.5109], ["O", "8f", 0.2164, 0.1455, 0.1691]], "relaxed_in": "r²SCAN+U (U = 1 eV on uranium)", "starting_structure": "a calculated one from the Materials Project"}, "values": {"filled_shells": {"U 6d": {"electrons_per_atom": 1.3, "centre_eV": -4.89, "lower_mark_eV": -7.8, "upper_mark_eV": -2.9}, "U 5f": {"electrons_per_atom": 2.6, "centre_eV": -1.2, "lower_mark_eV": -4.2, "upper_mark_eV": -0.3}, "B 2p": {"electrons_per_atom": 1.1, "centre_eV": -7.52, "lower_mark_eV": -9.9, "upper_mark_eV": -4.5}, "O 2p": {"electrons_per_atom": 4.8, "centre_eV": -4.96, "lower_mark_eV": -9.4, "upper_mark_eV": -2.2}}, "shares_within_0.3_eV_of_the_valence_band_top_percent": {"U 5f": 80, "O 2p": 17, "U 6d": 1, "the rest": 2}, "shares_within_0.3_eV_of_the_conduction_band_bottom_percent": {"U 5f": 94, "O 2p": 4, "U 6d": 1, "the rest": 1}, "shares_of_the_highest_filled_state_percent": {"U 5f": 76, "O 2p": 21, "U 6d": 1, "the rest": 2}, "shares_of_the_lowest_empty_state_percent": {"U 5f": 97, "O 2p": 2, "the rest": 1}, "other_spins_edge_below_the_valence_band_top_eV": 1.6, "other_spins_edge_above_the_conduction_band_bottom_eV": 1.16, "top_and_bottom_have_opposite_spins": false}, "ground_state": {"method": "r²SCAN+U", "program": "dft", "energy_above_hull_meV_per_atom": 0, "magnetic_order": "ferromagnetic", "kind_of_order_is_decided_in_this_method": false}, "notes_on_the_results": {"notes": ["The remaining notes are on the crystal's structure and ground state.", "The magnetic order is undecided, since the lowest states are too close to rank with confidence.", "The gap depends on the order: in r²SCAN+U and on the same k-points, another state, with opposed spins and no net moment, has a gap that is 0.46 eV wider.", "The electrons with a U may settle in several states, and this is the lowest that a search found in this cell."]}, "run_times": {"this_property": ["r²SCAN+U single point with density of states (26 atoms, 144 k-points, 1,764-point k-mesh for the density of states, spin-polarised): 9.4 min on 16 vCPUs (AMD EPYC)."]}}